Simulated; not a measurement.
{"formula": "C4H17B11", "space_group": "P2_1/m", "property": "band gap under pressure", "method": {"name": "r²SCAN+rVV10, from cells of slightly less and more volume with the shape and atoms relaxed, at 0 K", "program": "dft", "known_error": "In our tests of r²SCAN on nine mostly stiff crystals without moments, the gap's dE/d ln V was on average 1.0 eV from the measured one and its dE/dP 7 meV per GPa, though a soft crystal's error per GPa can be many times that."}, "notes": ["Its molecules, chains or layers are only weakly bound to one another, so the modulus, and any slope per GPa, is rough.", "The remaining notes are on the crystal's structure and ground state.", "In a crystal of molecules, the gap in r²SCAN+rVV10 was typically 35 to 45% narrower than by G₀W₀ in our tests."], "structure": {"cell": {"a": 6.871, "b": 11.144, "c": 7.871, "beta": 115.11}, "sites": [["C", "4f", 0.1495, 0.1212, 0.2537], ["C", "4f", 0.2255, 0.1856, 0.4377], ["H", "2e", 0.013, 0.25, 0.8461], ["H", "2e", 0.513, 0.25, 0.1109], ["H", "2e", 0.608, 0.25, 0.5165], ["H", "4f", 0.0071, 0.6555, 0.8437], ["H", "4f", 0.0656, 0.6137, 0.4903], ["H", "4f", 0.2616, 0.1368, 0.1904], ["H", "4f", 0.137, 0.0253, 0.2719], ["H", "4f", 0.3016, 0.0298, 0.8947], ["H", "4f", 0.2805, 0.6181, 0.1188], ["H", "4f", 0.3782, 0.0049, 0.5698], ["B", "2e", 0.1527, 0.25, 0.7945], ["B", "2e", 0.4359, 0.25, 0.9437], ["B", "2e", 0.4918, 0.25, 0.5927], ["B", "4f", 0.1006, 0.1626, 0.5965], ["B", "4f", 0.312, 0.1195, 0.8176], ["B", "4f", 0.3546, 0.1027, 0.6168], ["B", "4f", 0.4449, 0.6722, 0.1834]], "relaxed_in": "r²SCAN+rVV10", "starting_structure": "a measured one from the Crystallography Open Database"}, "values": {"gap_slope_with_pressure_meV_per_GPa": -125, "gap_slope_with_log_volume_eV": 1.27, "least_direct_gap_slope_with_log_volume_eV": 1.27, "hydrostatic_bulk_modulus_GPa": 10.2}, "ground_state": {"method": "r²SCAN+rVV10", "program": "dft", "energy_above_hull_meV_per_atom": 67, "band_gap_eV": 3.58, "magnetic_order": "none"}, "notes_on_the_results": {"notes": ["With 2% less and more volume (steps of 0.02 in ln V), and the shape and atoms relaxed, the pressure changes by +0.22 and −0.19 GPa, which is a bulk modulus of 10.2 GPa. Each 1% of volume changes a by 0.36%, b by 0.40% and c by 0.25%, and the angles too.", "The r²SCAN+rVV10 gap changes by −27 meV when squeezed and by +24 meV when stretched, so dE/d ln V is 1.27 eV and dE/dP is −125.3 meV per GPa.", "The gap stays direct, so the least direct gap has nearly the same slope.", "The remaining notes are on the crystal's structure and ground state.", "Its volume ends 9% smaller than in the measured structure from which it began. The calculation leaves out thermal and zero-point expansion."]}, "run_times": {"this_property": ["r²SCAN+rVV10 relaxation in a fixed cell, 7 runs (64 atoms, 90 k-points): from 23 s (1 step) to 99 s (7 steps) on 16 vCPUs, summing to 6.7 min.", "r²SCAN+rVV10 single point with band energies, 3 runs (64 atoms, 18 k-points, bands at 29 k-points): 7 to 11 s each on 16 vCPUs (AMD EPYC), summing to 27 s.", "Together these used 1.9 vCPU-hours."]}}